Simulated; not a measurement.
{"formula": "BaBe(AsO4)F", "space_group": "Cc", "property": "spin–orbit splittings at the band edges", "method": {"name": "r²SCAN with spin–orbit coupling", "program": "dft", "known_error": "In our tests on 11 semiconductors with no atom heavier than tellurium, r²SCAN's split-off energies were typically 5% under the measured ones (in Carrier and Wei, arXiv:cond-mat/0403409), while its gaps are usually too narrow, and its spin splittings have had only one test against measurement (Sakano et al., arXiv:1205.3005)."}, "notes": ["The bands, and so the gap, were made self-consistent with spin–orbit coupling, with no atom moved.", "Coordinates of k are in the reciprocal axes of the conventional cell.", "The remaining notes are on the crystal's structure and ground state.", "The gap in r²SCAN is typically 20 to 30% too narrow, by our tests."], "structure": {"cell": {"a": 7.017, "b": 7.029, "c": 9.272, "beta": 111.22}, "sites": [["Ba", "4a", 0, 0.1254, 0], ["Be", "4a", 0.0918, 0.3751, 0.661], ["As", "4a", 0.4336, 0.134, 0.8329], ["O", "4a", 0.0229, 0.4176, 0.8065], ["O", "4a", 0.1001, 0.1954, 0.336], ["O", "4a", 0.2068, 0.1704, 0.6872], ["O", "4a", 0.3923, 0.1302, 0.002], ["F", "4a", 0.2382, 0.4661, 0.1447]], "relaxed_in": "r²SCAN", "starting_structure": "a calculated one from the Open Quantum Materials Database"}, "values": {"r²SCAN_gap_without_the_coupling_eV": 5.46, "r²SCAN_gap_with_the_coupling_eV": 5.47, "valence_top_at": "zone-boundary point k = (0, 1, 0)", "conduction_bottom_at": "Γ", "valence_spin_splitting_meV": 0, "valence_spin_splitting_coefficient_α_eV_Å": "under 0.05", "conduction_spin_splitting_meV": 0, "conduction_spin_splitting_coefficient_α_eV_Å": "under 0.05"}, "ground_state": {"method": "r²SCAN", "program": "dft", "energy_above_hull_meV_per_atom": 0, "magnetic_order": "none"}, "notes_on_the_results": {"notes": ["Without the coupling, neither edge is a threefold level that lies clear of the other bands, so no split-off energy is given.", "Spins at the valence edge: the band's two branches lie within 1 meV of each other. Near the zone-boundary point k = (0, 1, 0) they have no splitting that is linear in k, or one with a coefficient under 0.05 eV Å. The fit gives about 0.018, which is too small to be resolved here.", "Spins at the conduction edge: the band's two branches lie within 1 meV of each other. Near Γ they have no splitting that is linear in k, or one with a coefficient under 0.05 eV Å. The fit gives about 0.006, which is too small to be resolved here."]}, "run_times": {"this_property": ["r²SCAN+SOC single point with band energies (16 atoms, 48 k-points, with a search for the band edges over many further k-points): 28 s on 16 vCPUs (AMD EPYC)."]}}